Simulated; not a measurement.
{"property": "adsorption energy beyond DFT", "adsorbate": "AlMe2Cl", "adsorbate_name": "chlorodimethylaluminium", "adsorbate_formula": "C2H6AlCl", "surface": "bare TiN(100)", "series": ["Adsorption of the methylaluminium chlorides on bare TiN(100), changing the number of Cl", "Adsorption of compounds of Al on bare TiN(100), changing the ligands", "Adsorption of AlMe2Cl on the bare (100) faces of cubic nitrides and carbides, changing the compound", "Adsorption of AlMe2Cl on the metals, nitrides and oxides that meet in selective deposition, changing the surface"], "definition": "The energy of the slab with one adsorbate, less those of the relaxed clean slab and the free adsorbate, so that a negative one means binding. It has no zero-point, thermal or spin–orbit term.", "slab": "The slab was cut from the bulk crystal, with 4 atomic layers. The lowest 2 are held at the bulk's places. Its cell has 52 Ti and 52 N, and one adsorbate on one side, which is 0.86 per nm².", "structures": "A value beyond DFT is from single points on r²SCAN+rVV10's lattice and structures, and not at its own minimum. The structure with the adsorbate is the lowest found in which it stays whole, from poses that learned potentials proposed. Its Al is bonded to 1 N of the surface; its Cl is bonded to 1 Ti of the surface; 1 of its C is bonded to 1 Ti of the surface.", "methods": {"RPA": "Exact exchange and the RPA's correlation on PBEsol's orbitals, with PAW, cutoffs of 570 eV for the orbitals and 200 eV for the response, and the DFT code's own corrections for that cutoff and for the mesh. It takes the whole slab, without spin, in a cell 24 Å high, with a shifted 2×2 mesh, and the free adsorbate in a box. The slab has Fermi–Dirac smearing of 0.1 eV.", "the functionals": "Plane-wave PAW DFT, with a dipole correction and Gaussian smearing of 0.2 eV, extrapolated to none. r²SCAN+rVV10 relaxed the slabs at a cutoff of 570 eV with a shifted 2×2 mesh, and their energies are single points with a Γ-centred 3×3 mesh. rev-vdW-DF2 and vdW-DF2 each relaxed the lowest structure and its references again, with no search of its own (so a looser form may be lower in it) and with the slab scaled to its own lattice, at 510 eV (570 for vdW-DF2). The free adsorbate is in a box, at Γ with 0.01 eV of smearing, relaxed from a conformer that the learned potential OrbMol chose. The DFT code's cutoffs are the middle of a smooth edge, and its single points have its search for lower electronic states. The slab's runs have no spin."}, "known_errors": {"beyond DFT": "This sort of face and adsorbate is unchecked against measurements. In tests of convergence alone, a finer mesh or a higher response cutoff moved the RPA by 0.01 eV (1%) on average.", "the functionals": "Against 5 measured energies of small molecules on RuO₂, IrO₂ and TiN, r²SCAN+rVV10 failed our check. It missed them by 0.47 eV on average (41% of their mean), mostly binding too strongly. The other methods' errors in the energies were 31% in rev-vdW-DF2, 17% in vdW-DF2 and 36% in RPBE. None of those adsorbates had Al or Cl. Against the RPA on its own structures, on Cu, Ru, Mo and TiN, r²SCAN+rVV10 bound molecules more strongly by 0.42 eV on average (44%, in 38 cases), and atoms and radicals by 0.45 eV (12%, in 17). rev-vdW-DF2 did so by 21% and 13%. In 70 random cases, two searches that were at least as thorough as this one differed by over 0.05 eV in five (by up to 1.2 eV, or about 50%), and in a sixth only one of them found a minimum with the molecule whole. So a lower structure is missed in a few per cent or more. In 25 cases, 1.3 to 2 times the area moved the energy by 0.02 eV on average (1%), and 0.19 at most. On ten metallic faces two more held layers moved CO's and O's energies by 0.06 eV on average (2%), and by 0.13 at most. "}, "notes": ["The energies count from a single molecule, but its vapour can be largely dimers or larger clusters, from which it would bind less strongly."], "adsorption_energy_eV": {"RPA": -2.05, "r²SCAN+rVV10": -2.4, "rev-vdW-DF2": -2.05, "vdW-DF2": -1.63}, "agreement": "All the methods agree on the sign.", "structure": {"about": "In Å, from the slab's nearest atom, with z along the outward normal.", "cell_ang": [[10.77, 0.0, 0.0], [0.0, 10.77, 0.0], [0.0, 0.0, 27.0]], "adsorbate": ["Al -0.26 -0.02 1.90", "C -2.07 -0.66 2.42", "H -3.04 -0.51 1.93", "H -2.18 -0.09 3.36", "H -2.01 -1.72 2.68", "C 1.18 -1.00 2.81", "H 1.01 -0.97 3.89", "H 2.18 -0.59 2.64", "H 1.24 -2.06 2.54", "Cl -0.26 2.15 2.42"], "nearest_atoms_of_the_slab": ["N 0.00 0.00 0.00", "Ti -2.15 -0.42 -0.21", "N -4.17 -0.83 -0.15", "Ti -0.42 2.16 -0.21", "Ti 0.43 -2.14 -0.28", "N -1.66 -2.50 -0.15", "N 2.49 -1.66 -0.16", "N -2.51 1.67 -0.15", "Ti 2.13 0.42 -0.28", "Ti -4.58 1.26 -0.29", "N 1.67 2.50 -0.17", "N -0.84 4.17 -0.15", "Ti -3.73 -2.92 -0.29", "N 0.83 -4.14 -0.13", "N 4.14 0.83 -0.13", "Ti 2.91 -3.72 -0.29", "Ti 4.56 -1.25 -0.29"]}, "run_times": ["the RPA on PBEsol's orbitals, in the DFT code (114 atoms): 308 s on one H100.", "the RPA on PBEsol's orbitals, in the DFT code (104 atoms): 251 s on one H200.", "the RPA on PBEsol's orbitals, for the free adsorbate, in the DFT code (10 atoms): 28 s on one H100."]}